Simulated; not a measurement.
{"formula": "SnGeO4", "space_group": "I4_1md", "property": "Seebeck coefficient against doping and temperature", "of": {"carriers": "holes"}, "method": {"name": "Boltzmann equation at a constant relaxation time, on HSE06's bands with spin–orbit coupling, as our own script fitted them to its levels and r²SCAN's", "program": "The DFT code and BoltzTraP2 26.3.1"}, "notes": ["BoltzTraP2 interpolated the bands from 78 k-points that symmetry leaves distinct, and misses further points near the edges by about 1 meV.", "Each mass is that of one parabolic band with as many holes and the same conductivity or Seebeck coefficient.", "The values without an axis are for grains of all orientations side by side.", "While one sign of carrier conducts, the coefficient depends on how the relaxation time changes with energy, and not on its length. The second set of values has scattering in proportion to the density of states, which in doped crystals missed measurements by more, nearly always falling short, and sometimes had the wrong sign.", "Doping only moves the Fermi level in the static crystal's bands, which is crude at 10²¹ per cm³. Phonon drag and polarons are left out, and whether the crystal can be so doped or so heated isn't calculated.", "The remaining notes are on the crystal's structure and ground state.", "The gap of an oxide of Zn, Cd, In or tetravalent Sn in r²SCAN is often half the real one."], "caution": "Some of these results are doubtful; see the notes after them.", "values": {"net_doping_per_cm3": [1e+18, 1e+19, 1e+20, 1e+21], "seebeck_coefficient_microvolt_per_K": {"300 K": [541, 345, 162, 49], "600 K": [637, 439, 247, 96], "900 K": [697, 499, 305, 136]}, "seebeck_coefficient_with_scattering_by_density_of_states_microvolt_per_K": {"300 K": [483, 288, 117, 17], "600 K": [575, 378, 188, 42], "900 K": [629, 431, 236, 69]}, "seebeck_coefficient_by_axis_microvolt_per_K": {"a": {"300 K": [542, 345, 162, 47], "600 K": [636, 438, 245, 92], "900 K": [694, 496, 302, 132]}, "c": {"300 K": [540, 343, 162, 55], "600 K": [640, 443, 251, 107], "900 K": [706, 508, 314, 147]}}, "conductivity_over_relaxation_time_1e18_per_ohm_m_s": {"300 K": [0.019, 0.19, 1.8, 15], "600 K": [0.017, 0.17, 1.7, 14], "900 K": [0.015, 0.15, 1.5, 13]}, "conductivity_over_relaxation_time_by_axis_1e18_per_ohm_m_s": {"a": {"300 K": [0.021, 0.21, 2.1, 17], "600 K": [0.019, 0.19, 1.9, 16], "900 K": [0.017, 0.17, 1.7, 14]}, "c": {"300 K": [0.014, 0.14, 1.4, 11], "600 K": [0.013, 0.13, 1.3, 11], "900 K": [0.012, 0.12, 1.2, 11]}}, "fermi_level_below_the_valence_band_top_eV": {"300 K": [-0.1, -0.04, 0.04, 0.22], "600 K": [-0.25, -0.13, 0.0, 0.2], "900 K": [-0.44, -0.26, -0.07, 0.17]}, "conductivity_mass_in_electron_masses": {"300 K": [1.5, 1.5, 1.5, 1.9], "600 K": [1.6, 1.6, 1.7, 2.0], "900 K": [1.8, 1.8, 1.9, 2.2]}, "seebeck_mass_in_electron_masses": {"300 K": [1.4, 1.5, 1.5, 1.7], "600 K": [1.5, 1.5, 1.5, 1.7], "900 K": [1.6, 1.6, 1.6, 1.8]}, "highest_power_factor_over_relaxation_time_1e10_W_per_m_K2_s": {"300 K": 4.9, "600 K": 14, "900 K": 24}, "doping_at_that_power_factor_per_cm3": {"300 K": 1e+20, "600 K": 5e+20, "900 K": 1e+21}, "seebeck_coefficient_at_that_power_factor_microvolt_per_K": {"300 K": 138, "600 K": 130, "900 K": 136}, "gap_of_these_bands_eV": 3.06}, "structure": {"cell": {"a": 6.506, "c": 6.074}, "sites": [["Sn", "4a", 0, 0, 0], ["Ge", "4a", 0, 0, 0.497], ["O", "8b", 0, 0.1902, 0.2671], ["O", "8b", 0, 0.1944, 0.7327]], "relaxed_in": "r²SCAN", "starting_structure": "a calculated one from the Alexandria database"}, "ground_state": {"method": "r²SCAN", "program": "dft", "energy_above_hull_meV_per_atom": 50, "magnetic_order": "none"}, "notes_on_the_results": {"notes": ["The bands are r²SCAN's, corrected by a fit to HSE06's own levels at 45 k-points. Near the edges the fit misses a point that is left out of it by about 3 meV, on average.", "The bands have a gap of 3.06 eV, against a gap of 1.93 eV in r²SCAN with spin–orbit coupling.", "Within 0.3 eV of their top, the valence bands have maxima at Γ (one valley).", "The highest power factor is sought among the dopings of 10¹⁷ to 10²¹ per cm³ that give the coefficient the carriers' own sign, and leave the Fermi level within 0.5 eV of the gap. At 900 K it is still rising at one of those limits."], "on_the_method": {"known_error": "In our only tests with gaps over 1 eV in r²SCAN, on three oxides and TiCoSb, whose gaps reach 2.2 eV, it fell short of all 14 measured coefficients, typically by a third."}}, "run_times": {"this_property": ["r²SCAN+SOC single point with band energies, 3 runs (12 atoms, 4×4×4 k-mesh): from 12 s (bands at 17 k-points) to 24 s (bands at 40 k-points) on 16 vCPUs (AMD EPYC), summing to 51 s.", "r²SCAN+SOC single point with band energies, 2 runs (12 atoms, 4×4×4 k-mesh): 28 s (bands at 6 k-points) and 48 s (bands at 4 k-points) on 4 vCPUs.", "Gaussian-process model of a hybrid's correction to the bands, 3 runs: 1 to 2 s each on 4 vCPUs (AMD EPYC), summing to 4 s.", "HSE06+SOC single point with band energies, 2 runs (12 atoms, 3×3×3 k-mesh, light settings): 2.0 min (bands at 17 k-points) and 2.3 min (bands at 22 k-points) on 16 vCPUs (AMD EPYC).", "BoltzTraP2, band interpolation and Boltzmann transport (12 atoms, 16 bands, 78 irreducible k-points): 10 s on 4 vCPUs (AMD EPYC).", "BoltzTraP2, band interpolation and search for valleys (12 atoms, 16 bands, 78 irreducible k-points): 3 s on 4 vCPUs (AMD EPYC).", "Together these used 88 vCPU-minutes."]}}